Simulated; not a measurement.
{"property": "formation energy and charge levels of a defect in a 2D semiconductor or insulator", "host": "monolayer h-BN (honeycomb)", "formula": "BN", "defect": "an adatom of Pd", "symbol": "Pd_ad", "series": ["Adatoms on monolayer h-BN, with what is put in changing", "Monolayers with Pd as an adatom, with the host changing"], "method": "Plane-wave PAW DFT in our DFT code, on a free-standing monolayer that repeats only in its plane, with no symmetry and no vibrations. r²SCAN+rVV10 made 83 rough relaxations in a cell of 50 sites at one k-point, from different sites, remade bonds, random moves and net spins, and from the lowest neutral shapes among 120 relaxations in the learned potential PET-MAD and in another. r²SCAN+rVV10 relaxed the lowest few at each charge in the main cell of 162 sites at Γ, and HSE06, which has no dispersion here, relaxed the lowest few of those, and each charge's shape at the next. r²SCAN+rVV10 also tried HSE06's lowest. rev-vdW-DF2 relaxed only r²SCAN+rVV10's lowest, or failing that HSE06's. Each of these three functionals has its own lattice, which is held. Forces were brought under 0.025 eV/Å. The charges from −2 to +2 were tried. The screened hybrid is a single point on HSE06's structure. It is r²SCAN with a share of exact exchange that follows the sheet's calculated screening, from 18% at short range to 100% at long range. Spin–orbit coupling is only in the values that name it, which are single points with any moment along the normal. Each listed charge's lowest state in the main cell was tested by our DFT code's search for lower electronic states. A charged cell is corrected to a lone defect by our own form of the dielectric-slab correction (after Komsa and others, Phys. Rev. X 4, 031044), with r²SCAN+rVV10's static polarisabilities and the far atoms' potentials. The large cell has 288 sites.", "lab_check_and_known_error": "This kind missed its lab check for levels, sites and ionisation energies, and passed it for the type of doping. The levels were measured by tunnelling in Mo and W dichalcogenides on substrates, while these sheets are free, and are themselves uncertain by 0.1 to 0.35 eV. With spin–orbit shifts added, HSE06's one-electron levels missed 21 measured depths by 0.30 eV on average (14% of the gap, against a mark of 10%), mostly by being shallower, and ordered 87% of clearly different pairs rightly. Its charge transition levels missed 12 by 0.29 eV (15%), the screened hybrid's by 0.27 (14%), and both ordered only 55% rightly. HSE06 had the measured type of doping in 24 of 26 cases, and the site, shape or spin in 10 of 14, some of them measured on thicker crystals, and two hosts' ionisation energies missed by 3% on average. Before doubtful measurements were set aside those were 25 of 29, 10 of 15 and, for three hosts, 6%. No formation energy was checked against a measurement. In r²SCAN+rVV10, and mostly in Mo and W dichalcogenides, a cell about twice as large moved formation energies and levels by 0.02 eV on average (under 1% of the mean energy or gap), though a shallow carrier's can move by 0.2. In that functional VASP repeated 49 formation energies to 0.02 eV on average (0.7% of their mean size), and 99 levels to under 0.01 eV (0.3% of the gap). In 59 cases from across this kind, a search with three times the starts found an HSE06 state that was over 0.1 eV lower (4% of a typical gap) at 10 of 195 charges, by up to 0.85 eV, though at none in a Mo or W dichalcogenide.", "definitions": "A defect counts as named while its guests stay near their sites and no other atom leaves its own by most of a bond. Other defects of the same atoms, such as swaps, weren't searched in full. Charge transition levels are thermodynamic, between the lowest shapes and spins found at each charge, and include the weakly screened energy of charging a sheet in vacuum. Of the band gaps, only the screened hybrid's and G₀W₀'s have that energy too, so a level just beyond another method's edge (a negative depth) can be inside a free sheet's gap. The screened hybrid's depths can be a few tenths of an eV too large, as its gap is mostly wider than G₀W₀'s and lacks spin–orbit coupling. A substrate or a dielectric would narrow the gap, and make donors and acceptors shallower. A carrier spreads over the cell if its mean weight on the outer half of the atoms is over 60% of that on all. A charge that is only such a carrier isn't counted, and a method that doesn't hold a charge has no value for its levels. A defect that is positive at mid-gap acts as a donor, and one that is negative as an acceptor, while a neutral one may still be a deep trap. There two charges are given where a level lies within 0.1 eV, and a neutral defect's spread carrier counts as given up. The screening length is 2π times the in-plane polarisability. One-electron levels are Kohn–Sham eigenvalues above that method's valence band, aligned by the far atoms with no charge correction. They're among the ten bands on either side of the last filled one, less those that spread over the cell. Without spin or spin–orbit coupling each holds two electrons. HSE06's solid reservoirs have r²SCAN+rVV10's cells, which are scaled to its own minimum unless they hold layers, chains or molecules. In a limit that is rich in one of the host's elements, the monolayer sets the other's, and no further compound is considered. A method in which the monolayer is unstable against its elements has no such limits. Heights count from the bent sheet, and nearest atoms are in Å from the defect's middle, with z along the normal. Moments are Hirshfeld's. A small v is a vacancy.", "notes": ["The bottom of this sheet's conduction band is a weakly bound state near the vacuum level, so depths from it are less sure.", "HSE06 suits metals poorly, so its formation energies that rest on metallic Pd are less sure, though the levels don't rest on that. In HSE06, r²SCAN+rVV10 and rev-vdW-DF2 that metal has a cohesion of about 3.0, 4.4 and 4.0 eV an atom.", "Pd_ad(+1) is counted, in r²SCAN+rVV10 and the runs that start from it, with another shape. There: One Pd lies 2.18 Å from the sheet's middle plane, in line with a site of N along the normal, with 1 N at 2.12 Å and 2 B at 2.60 Å.", "Pd_ad(+1) ended with other moments in r²SCAN+rVV10 with spin–orbit coupling than it started with.", "Pd_ad(-1) is counted, in r²SCAN+rVV10 and the runs that start from it, with another shape. There: One Pd lies 1.99 Å from the sheet's middle plane, in line with a site of N along the normal, with 1 N at 2.18 Å and 3 B at 2.39 Å.", "Pd_ad(-1) ended with other moments in r²SCAN+rVV10 with spin–orbit coupling than it started with.", "At the charge +2, HSE06 didn't hold a further hole at the defect.", "At the charge -2, HSE06 didn't hold a further electron at the defect."], "host_values": {"lattice_constants_Å": {"HSE06": [2.495], "r²SCAN+rVV10": [2.499], "rev-vdW-DF2": [2.509]}, "bonds_in_HSE06_Å": {"B–N": [1.44]}, "band_gap_eV": {"HSE06": 5.67, "screened hybrid": 7.72, "r²SCAN+rVV10": 5.21, "rev-vdW-DF2": 4.36, "r²SCAN+rVV10 with spin–orbit coupling": 5.21, "G₀W₀ from r²SCAN, on HSE06's structure": 7.34}, "valence_band_from_the_vacuum_eV": {"HSE06": -6.57, "screened hybrid": -7.85, "r²SCAN+rVV10": -6.04, "rev-vdW-DF2": -5.97, "r²SCAN+rVV10 with spin–orbit coupling": -6.04}, "static_screening_length_in_r²SCAN+rVV10_Å": 8.6, "formation_energy_eV_per_formula_unit": {"HSE06": -2.67, "r²SCAN+rVV10": -2.69, "rev-vdW-DF2": -2.55}}, "formation_energy_when_neutral_eV": {"from fcc Pd": {"HSE06": 2.3, "r²SCAN+rVV10": 3.13, "rev-vdW-DF2": 2.89, "r²SCAN+rVV10 in the large cell": 3.13}}, "energy_released_as_the_free_neutral_atom_joins_the_sheet_eV": {"HSE06": 0.65, "r²SCAN+rVV10": 1.29, "rev-vdW-DF2": 1.13, "r²SCAN+rVV10 in the large cell": 1.3}, "charge_with_the_Fermi_level_at_mid_gap": {"HSE06": "0", "screened hybrid": "0", "r²SCAN+rVV10": "0", "rev-vdW-DF2": "0"}, "charges_stable_within_the_gap": {"HSE06": [1, 0, -1], "screened hybrid": [1, 0, -1]}, "charge_transition_levels": [{"transition": "(+1/0)", "caution": "Some of these results are doubtful; see the notes after them.", "from_the_vacuum_eV": {"HSE06": -6.24, "screened hybrid": -6.28, "r²SCAN+rVV10": -6.13, "rev-vdW-DF2": -6.24, "r²SCAN+rVV10 with spin–orbit coupling": -6.12, "r²SCAN+rVV10 in the large cell": -6.09}, "above_the_valence_band_eV": {"HSE06": 0.33, "screened hybrid": 1.57, "r²SCAN+rVV10": -0.09, "rev-vdW-DF2": -0.27, "r²SCAN+rVV10 with spin–orbit coupling": -0.08, "r²SCAN+rVV10 in the large cell": -0.05}, "below_the_conduction_band_eV": {"HSE06": 5.34, "screened hybrid": 6.15, "r²SCAN+rVV10": 5.29, "rev-vdW-DF2": 4.63, "r²SCAN+rVV10 with spin–orbit coupling": 5.29, "r²SCAN+rVV10 in the large cell": 5.26}, "notes_on_the_results": {"caution": ["At the charge +1, r²SCAN+rVV10 has another shape or spin than HSE06, and rev-vdW-DF2 starts from that."]}}, {"transition": "(0/-1)", "caution": "Some of these results are doubtful; see the notes after them.", "from_the_vacuum_eV": {"HSE06": -1.37, "screened hybrid": -1.38, "r²SCAN+rVV10": -1.65, "rev-vdW-DF2": -1.93, "r²SCAN+rVV10 with spin–orbit coupling": -1.66, "r²SCAN+rVV10 in the large cell": -1.66}, "above_the_valence_band_eV": {"HSE06": 5.2, "screened hybrid": 6.46, "r²SCAN+rVV10": 4.39, "rev-vdW-DF2": 4.04, "r²SCAN+rVV10 with spin–orbit coupling": 4.38, "r²SCAN+rVV10 in the large cell": 4.38}, "below_the_conduction_band_eV": {"HSE06": 0.47, "screened hybrid": 1.26, "r²SCAN+rVV10": 0.82, "rev-vdW-DF2": 0.32, "r²SCAN+rVV10 with spin–orbit coupling": 0.82, "r²SCAN+rVV10 in the large cell": 0.82}, "notes_on_the_results": {"caution": ["In rev-vdW-DF2 electrons reach far into the cell's vacuum, so that state may not be bound. At the charge -1, r²SCAN+rVV10 has another shape or spin than HSE06, and rev-vdW-DF2 starts from that."]}}], "agreement_of_the_methods": "HSE06, r²SCAN+rVV10 and rev-vdW-DF2 agree on the sign of the formation energy from the elements, and span 0.83 eV, or 27% of the largest. HSE06, screened hybrid, r²SCAN+rVV10 and rev-vdW-DF2 agree on its charge at mid-gap. From the vacuum, the 4 functionals' (+1/0) levels span 0.15 eV, or 3% of HSE06's gap. From the vacuum, the 4 functionals' (0/-1) levels span 0.56 eV, or 10% of HSE06's gap.", "states": [{"charge": 1, "method": "HSE06", "net_spin_μB": 1, "structure": "One Pd lies 2.06 Å from the sheet's middle plane, in a hollow, with 1 B at 2.28 Å and 2 N at 2.31 Å. The sheet bends by 0.2 Å across the cell.", "largest_moments_μB": ["Pd 0.75", "N 0.08", "N 0.08"], "Bader_charges_e": ["Pd +0.57"], "one_electron_levels_in_the_gap_eV": {"HSE06": ["2.44: up, empty, 83% on Pd, 10% on N, 7% on B", "5.03: up, empty, 43% on B, 31% on Pd, 25% on N", "5.47: up, empty, 64% on B, 26% on N, 10% on Pd", "5.56 (×2): up, empty, 53% on B, 30% on N, 17% on Pd", "0.96: down, empty, 74% on Pd, 20% on N, 6% on B", "2.72: down, empty, 81% on Pd, 11% on N, 8% on B", "5.02: down, empty, 42% on B, 33% on Pd, 25% on N", "5.52: down, empty, 71% on B, 25% on N", "5.57: down, empty, 65% on B, 28% on N, 7% on Pd", "5.65: down, empty, 38% on B, 36% on N, 26% on Pd"], "r²SCAN+rVV10 with spin–orbit coupling": ["0.07: empty", "2.09: empty", "2.34: empty", "4.55: empty", "4.61 (×2): empty", "4.67: empty", "5.07 (×2): empty", "5.17 (×4): empty"]}, "charge_correction_eV": 0.97, "nearest_atoms": ["Pd 0.00 0.00 2.23", "B -0.79 -0.45 0.14", "N 0.49 -1.15 0.29", "N -0.75 1.00 0.29", "B 1.77 -0.42 0.16", "B 0.51 1.75 0.16", "N 1.75 1.01 0.10"], "next_states_found": [{"higher_by_eV": {"HSE06": 0.02}, "net_spin_μB": 1, "structure": "One Pd lies 2.24 Å from the sheet's middle plane, in line with a site of N along the normal, with 1 N at 2.12 Å and 2 B at 2.67 Å. The sheet bends by 0.2 Å across the cell."}]}, {"charge": 0, "method": "HSE06", "net_spin_μB": 0, "structure": "One Pd lies 2.17 Å from the sheet's middle plane, in line with a site of N along the normal, with 1 N at 2.15 Å and 3 B at 2.58 Å.", "Bader_charges_e": ["Pd +0.04"], "one_electron_levels_in_the_gap_eV": {"HSE06": ["0.62 (×2): filled, 88% on Pd, 8% on N", "0.76 (×2): filled, 93% on Pd, 5% on N", "1.26: filled, 78% on Pd, 14% on N, 7% on B", "4.38: empty, 80% on Pd, 12% on N, 8% on B"], "r²SCAN+rVV10 with spin–orbit coupling": ["0.55 (×4): filled", "0.90 (×2): filled", "1.04 (×2): filled", "1.27 (×2): filled", "3.46 (×2): empty"]}, "nearest_atoms": ["Pd 0.00 0.00 2.30", "N 0.01 0.00 0.15", "B 0.01 -1.45 0.17", "B -1.26 0.73 0.17", "B 1.27 0.73 0.17"]}, {"charge": -1, "method": "HSE06", "net_spin_μB": 1, "structure": "One Pd lies 2.39 Å from the sheet's middle plane, in line with a site of B along the normal, with 1 B at 2.09 Å. The sheet bends by 0.3 Å across the cell.", "largest_moments_μB": ["Pd 0.72"], "Bader_charges_e": ["Pd -0.59"], "one_electron_levels_in_the_gap_eV": {"HSE06": ["0.30 (×2): up, filled, 85% on N, 13% on B", "2.02: up, filled, 71% on Pd, 16% on N, 12% on B", "2.48 (×2): up, filled, 93% on Pd", "2.66 (×2): up, filled, 95% on Pd", "4.42: up, filled, 72% on Pd, 14% on N, 13% on B", "0.32 (×2): down, filled, 85% on N, 14% on B", "2.22: down, filled, 69% on Pd, 18% on N, 14% on B", "2.61 (×2): down, filled, 92% on Pd", "2.84 (×2): down, filled, 96% on Pd", "5.62: down, empty, 47% on Pd, 27% on B, 27% on N"], "r²SCAN+rVV10 with spin–orbit coupling": ["0.28 (×2): filled", "1.71: filled", "1.78: filled", "1.86 (×2): filled", "2.18: filled", "2.25: filled", "2.35: filled", "2.40: filled", "2.47: filled", "2.69: filled", "4.01: filled", "5.19: empty"]}, "charge_correction_eV": 1.02, "nearest_atoms": ["Pd 0.00 0.00 2.68", "B 0.03 0.02 0.59", "N -1.23 -0.71 0.27", "N 0.03 1.48 0.28", "N 1.30 -0.71 0.28"], "next_states_found": [{"higher_by_eV": {"HSE06": 0.05}, "net_spin_μB": 1, "structure": "One Pd lies 2.06 Å from the sheet's middle plane, in line with a site of N along the normal, with 1 N at 2.21 Å and 3 B at 2.26 and 2.56 (×2) Å."}]}], "run_times": ["r²SCAN+rVV10 single point in our DFT code (50 atoms): 9 s on 4 vCPUs (AMD EPYC).", "r²SCAN+rVV10 rough relaxations of the search, up to eight in turn, in our DFT code, 17 runs (51 atoms): 28 to 1,784 s each on 4 vCPUs (AMD EPYC, Intel Xeon).", "relaxations with a learned potential, and not DFT (51 atoms): 9 s on one shared H100.", "relaxations with the learned potential PET-MAD, and not DFT (51 atoms): 61 s on 16 vCPUs (Intel Xeon).", "r²SCAN+rVV10 single point in our DFT code, 5 runs (162 to 163 atoms): 28 to 111 s each on 16 vCPUs (AMD EPYC).", "r²SCAN+rVV10 relaxation in our DFT code, 12 runs (163 atoms): 87 to 807 s each on 16 vCPUs (AMD EPYC).", "HSE06 single point in our DFT code (162 atoms): 16 s on one H200.", "HSE06 relaxation in our DFT code, 10 runs (163 atoms): 17 to 55 s each on one H200.", "HSE06 relaxation in our DFT code (163 atoms): 296 s on 16 vCPUs (AMD EPYC).", "HSE06 search for a lower electronic state in our DFT code, 4 runs (163 atoms): 35 to 172 s each on one H200.", "HSE06 search for a lower electronic state in our DFT code, 2 runs (163 atoms): 824 to 2,095 s each on 16 vCPUs (AMD EPYC, Intel Xeon).", "r²SCAN+rVV10 search for a lower electronic state in our DFT code, 5 runs (163 atoms): 162 to 3,024 s each on 16 vCPUs (AMD EPYC).", "screened hybrid single point in our DFT code (162 atoms): 33 s on one H200.", "screened hybrid single point with a search for a lower electronic state in our DFT code, 3 runs (163 atoms): 46 to 118 s each on one H200.", "rev-vdW-DF2 single point in our DFT code (162 atoms): 27 s on 16 vCPUs (AMD EPYC).", "rev-vdW-DF2 relaxation with a search for a lower electronic state in our DFT code, 3 runs (163 atoms): 102 to 233 s each on 16 vCPUs (AMD EPYC).", "r²SCAN+rVV10 spin–orbit single point in our DFT code (162 atoms): 14 s on one H200.", "r²SCAN+rVV10 spin–orbit single point with a search for a lower electronic state in our DFT code, 3 runs (163 atoms): 17 to 29 s each on one H200.", "r²SCAN+rVV10 single point in our DFT code (288 atoms): 11 s on one H200.", "r²SCAN+rVV10 relaxation in our DFT code, 3 runs (289 atoms): 14 to 59 s each on one H200.", "HSE06 search for a lower electronic state in our DFT code, in which at least one calculation stopped for want of memory (163 atoms): 2,577 s on 16 vCPUs (AMD EPYC).", "HSE06 search for a lower electronic state in our DFT code (163 atoms): 2,412 s on 60 vCPUs (AMD EPYC)."]}